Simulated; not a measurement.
{"formula": "Ti3Rh2Sn3", "space_group": "P-62m", "property": "orbital make-up of the electronic states", "method": {"name": "r²SCAN, with Löwdin's projections of the states", "program": "our DFT code", "known_error": "In our tests on 61 crystals, our DFT code and VASP agreed within 0.05 eV on a centre and 1 point on a share nine times in ten, but another choice of orbitals often changes a share by 10 to 60% of itself, and typically moves a centre by 0.1 eV, or by 0.3 for an early metal's d and 0.7 for a metal's p."}, "notes": ["Our DFT code projects the states on free atoms' orbitals, made orthogonal by Löwdin's method, and our own script averages over energy, so counts and shares are approximate.", "A shell's centre is the mean energy of the middle 80% of its filled states, over all its element's atoms, and its marks are the means around their 10% and 90% points. Its count includes its share of the bonds, so a formally empty shell has one too.", "Energies are from the Fermi level, and states are counted down to −12 eV, or −17 for Ti 3d, Sn 5s and Sn 5p. A shell may have gaps between its marks, so its centre is a mean and needn't be a level. Weight in a distant band can pull a mark far out, and the centre too.", "Densities of states are of both spins, and are converged to about 5%, except beside narrow peaks and in dips. Those at the Fermi level are averaged over about 0.1 eV, so beside a steep edge they take in its tail.", "The rest of the states lies in shells that aren't named, such as most elements' outer s, or in no orbital, as between the atoms. Most metals' empty p shells aren't projected on, so their neighbours' counts and shares take in part of that weight.", "These states are calculated without spin–orbit coupling, which would split Sn 5p."], "caution": "The crystal's structure or ground state is in some doubt; see the notes after the results.", "values": {"filled_shells": {"Ti 3d": {"electrons_per_atom": 2.9, "centre_eV": -2.03, "lower_mark_eV": -4.8, "upper_mark_eV": -0.3}, "Rh 4d": {"electrons_per_atom": 8.4, "centre_eV": -2.98, "lower_mark_eV": -4.4, "upper_mark_eV": -1.5}, "Sn 5s": {"electrons_per_atom": 1.4, "centre_eV": -8.05, "lower_mark_eV": -10.3, "upper_mark_eV": -3.0}, "Sn 5p": {"electrons_per_atom": 2.9, "centre_eV": -3.56, "lower_mark_eV": -7.2, "upper_mark_eV": -1.1}}, "states_at_the_fermi_level_per_eV_per_atom": 0.67, "mean_states_per_eV_per_atom_in_ranges_from_the_fermi_level": {"−1.5 to 0 eV": 0.62, "−0.3 to 0 eV": 0.6, "0 to 0.3 eV": 0.61, "0 to 1.5 eV": 1.08}, "shares_at_the_fermi_level_percent": {"Ti 3d": 62, "Rh 4d": 16, "Sn 5p": 14, "Sn 5s": 2, "the rest": 6}, "states_at_the_fermi_level_per_eV_per_atom_of_its_element": {"Ti 3d": 1.11, "Rh 4d": 0.43, "Sn 5s": 0.045, "Sn 5p": 0.25}}, "structure": {"cell": {"a": 7.399, "c": 3.007}, "sites": [["Ti", "3f", 0.3852, 0, 0], ["Rh", "2d", "1/3", "2/3", 0.5], ["Sn", "3g", 0.7404, 0, 0.5]], "relaxed_in": "r²SCAN", "starting_structure": "a calculated one from the Alexandria database"}, "ground_state": {"method": "r²SCAN", "program": "our DFT code", "energy_above_hull_meV_per_atom": 81, "magnetic_order": "ferrimagnetic", "kind_of_order_is_decided_in_this_method": false}, "notes_on_the_results": {"notes": ["Within 1.5 eV of the Fermi level the density of states, per eV and atom and averaged over about 0.1 eV, is highest (1.64) at +1.30 eV. Within 1.5 eV of the Fermi level it is lowest (0.48) at −0.25 eV.", "The remaining notes are on the crystal's structure and ground state.", "The magnetic order is undecided, since most of the net moment is that of Ti spins, alone or in chains or layers, on which the other spins' couplings largely cancel, and no order was obtained that differs only in that these alternate. DFT often gives a metal weak moments that the real one lacks, so this one's may not be real."]}, "run_times": {"this_property": ["Our DFT code, r²SCAN single point with density of states (8 atoms, 432 k-points, 2,200-point k-mesh for the density of states, spin-polarised): 78 s on 16 vCPUs (AMD EPYC)."]}}